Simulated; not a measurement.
{"formula": "Co2GaGe2", "space_group": "P-3m1", "property": "Bader charges", "method": {"name": "r²SCAN, with Bader's analysis of the density", "program": "our DFT code", "known_error": "In our tests on over 100 crystals, our DFT code's and VASP's mean charges of an element differed by 0.01 e in the median, and by about 0.3 e at most, in perchlorates, where our DFT code's match a calculation with all the electrons."}, "notes": ["A Bader charge is not an oxidation state: in a salt it's usually smaller, and in an alloy it also counts how the atoms share the space.", "Our own script averages the atoms' charges, and gives any maximum of the density on a bond between two like atoms of a non-metal or metalloid to those atoms.", "Electrons between the atoms, as in an electride, count as an atom's unless the density has a maximum there.", "The remaining notes are on the crystal's structure and ground state.", "r²SCAN puts the magnetic metals Cr, Fe and Co too low in energy beside many of their compounds, so one that has been made can seem unstable, most of all where that element is among its competing phases."], "structure": {"cell": {"a": 4.053, "c": 4.718}, "sites": [["Co", "2d", "1/3", "2/3", 0.1523], ["Ga", "1a", 0, 0, 0], ["Ge", "2d", "1/3", "2/3", 0.6518]], "relaxed_in": "r²SCAN", "starting_structure": "a calculated one from the Alexandria database"}, "values": {"mean_charges_e": {"Co": -0.3, "Ga": 0.4, "Ge": 0.1}, "mean_basin_volumes_Å3": {"Co": 11.9, "Ga": 12.8, "Ge": 15.2}}, "ground_state": {"method": "r²SCAN", "program": "our DFT code", "energy_above_hull_meV_per_atom": 50, "magnetic_order": "none"}, "run_times": {"this_property": ["Our DFT code, r²SCAN single point with Bader charges (5 atoms, 1,617 k-points): 12 s on 4 vCPUs (AMD EPYC)."]}}